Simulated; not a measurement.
{"formula": "Y3Pt2Si2", "space_group": "Cmcm", "property": "surface energy and work function", "of": {"face": "(0 2 1)", "termination": "half a plane of Pt, with Y at 0.15 Å beneath it as cut"}, "method": {"name": "r²SCAN on a slab", "program": "dft", "known_error": "In our r²SCAN tests, work functions were 0.2 eV too low on average and up to 0.7 (37 faces of 16 crystals), and five elements' mean surface energies within 21% of measurement; compounds' are untested."}, "notes": ["The surface stress is rough: in our test on one face of a metal, it went from 0.8 to 1.9 N/m with the mesh and the thickness.", "The cut leaves half of one plane on each side, and a face that ends in a whole plane can have very different values.", "The cut breaks 17.1 Y–Pt (3.02 to 3.41 Å), 17.1 Y–Y (3.53 to 3.58 Å), 10.3 Y–Si (2.99 to 3.03 Å) and 3.4 Pt–Si (2.46 Å) bonds per nm², for the two new faces together.", "The slab is bare and stoichiometric. A learned potential (PET-OMat) chose its cut and starting positions, from which r²SCAN relaxed it. A reconstruction may have been missed, and no other thickness was tried.", "The values leave out spin–orbit coupling."], "structure": {"cell": {"a": 4.003, "b": 10.499, "c": 13.633}, "sites": [["Y", "4c", 0, 0.0052, 0.25], ["Y", "8f", 0, 0.2865, 0.603], ["Pt", "4a", 0, 0, 0], ["Pt", "4c", 0, 0.2933, 0.25], ["Si", "8f", 0, 0.4293, 0.09]], "relaxed_in": "r²SCAN", "starting_structure": "a guess, made by putting other elements into another crystal's structure, and relaxing or resizing it with learned potentials", "slab": {"atoms": 84, "thickness_A": 14.7, "surface_cell": {"a": 8.01, "b": 14.75, "gamma": 82.2}}}, "values": {"surface_energy_J_per_m2": 1.38, "work_function_eV": 2.99, "tensile_surface_stress_averaged_over_directions_N_per_m": 1.3, "outer_atoms_move_out_from_slab_middle_A": {"Pt": -0.6}}, "ground_state": {"method": "r²SCAN", "program": "dft", "energy_above_hull_meV_per_atom": 7, "magnetic_order": "none"}, "notes_on_the_results": {"notes": ["Another cut of this face gives 1.42 J/m², as the mean of its two sides."]}, "run_times": {"this_property": ["The learned potential PET-OMat, first guess at the structure, which DFT may not use (14 atoms): 9 s on 4 vCPUs (AMD EPYC).", "The learned potential PET-OMat, screening and relaxations of candidate slabs, 3 runs (at most 112 atoms): from 61 s (1 face) to 12 min (14 faces) on 16 vCPUs (AMD EPYC), summing to 15 min.", "r²SCAN relaxation in a fixed cell, 4 runs (cell with vacuum): from 40 s (14 atoms, 81 k-points, 6 steps) to 4.6 min (42 atoms, 27 k-points, 7 steps) on 16 vCPUs (Intel Xeon), summing to 11 min.", "r²SCAN single point, 8 runs: from 28 s (14 atoms, 196 k-points, cell with vacuum) to 4.2 min (42 atoms, 56 k-points, cell with vacuum) on 16 vCPUs, summing to 14 min.", "Together these used 11 vCPU-hours.", "These runs were for 4 cuts of its faces together."]}}